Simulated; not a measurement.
{"formula": "InVF6", "space_group": "Fm-3m", "property": "lattice thermal conductivity", "of": {"temperature_K": 300}, "method": {"name": "harmonic phonons by finite displacements in r²SCAN+U", "program": "Our DFT code for the forces and phonopy 4.13 for the interpolation, with our own scripts for the force constants and sums", "known_error": "In our tests of r²SCAN, 11 of 136 crystals with a measured structure had an imaginary mode, and in 7 crystals whose lowest mode was at 20i to 73i cm⁻¹, VASP's lay within 9 cm⁻¹ of it."}, "notes": ["Its magnetic state has less symmetry than its space group, as has any distortion that comes with it, which can split modes, and where it makes two kinds of one named point, the softer is listed.", "The remaining notes are on the crystal's structure and ground state.", "In our tests on five chlorides and bromides, the gap in r²SCAN with a U was up to 1.5 eV too narrow. We have tested no fluoride, whose gap may be several eV too narrow.", "r²SCAN+U can choose the wrong magnetic order, or give one to a crystal that really has none."], "caution": "Some of these results are doubtful; see the notes after them.", "values": {"conductivity_W_per_m_K": null}, "structure": {"cell": {"a": 8.011}, "sites": [["In", "4a", 0, 0, 0], ["V", "4b", 0.5, 0.5, 0.5], ["F", "24e", 0.258, 0, 0]], "relaxed_in": "r²SCAN+U (U = 1 eV on V)", "starting_structure": "a calculated one from the Alexandria database"}, "ground_state": {"method": "r²SCAN+U", "program": "our DFT code", "energy_above_hull_meV_per_atom": 24, "magnetic_order": "ferromagnetic", "kind_of_order_is_decided_in_this_method": false}, "notes_on_the_results": {"notes": ["Those differ slightly, which adds to the error of any difference between the runs, and can by itself fail a check.", "No conductivity was calculated, since the Boltzmann equation needs every phonon to be real.", "There are imaginary modes at 2 of the 4 wavevectors that were calculated. The lowest calculated mode is 59i cm⁻¹ at Γ. It has 100% of its kinetic energy on F. F moves furthest. So the crystal would distort at 0 K, unless zero-point motion prevents it. Heat can make such a structure stable, which harmonic phonons can't show.", "Its d or f orbitals are ordered, and how its modes split depends on which of their states the search found.", "The remaining notes are on the crystal's structure and ground state.", "The magnetic order is undecided, since the lowest states are too close to rank with confidence.", "The gap depends on the order: in r²SCAN+U and on the same k-points, another state, with opposed spins and no net moment, has a gap that is 0.10 eV wider."]}, "run_times": {"this_property": ["Our DFT code, r²SCAN+U single point (8 atoms, 6×6×6 k-mesh, spin-polarised): 15 s on 4 vCPUs (AMD EPYC).", "Our DFT code, r²SCAN+U single point, 28 runs (spin-polarised): from 17 s (8 atoms, 6×6×6 k-mesh) to 57 s (16 atoms, 108 k-points) on 16 vCPUs (AMD EPYC), summing to 17 min.", "Our DFT code, PBEsol+U single point (8 atoms, 4×4×4 k-mesh, spin-polarised): 6 s on 4 vCPUs (AMD EPYC).", "Our DFT code, PBEsol+U search for the lowest filling of the orbitals, 3 runs (8 atoms, 3×3×3 k-mesh, spin-polarised, light settings): 5 to 30 s each on 4 vCPUs (AMD EPYC), summing to 58 s.", "Our DFT code, PBEsol+U single point, 7 runs (8 atoms, spin-polarised): from 6 s (48 k-points, light settings) to 11 s (72 k-points) on 4 vCPUs (AMD EPYC), summing to 60 s.", "Our DFT code, PBEsol+U relaxation, 2 runs (8 atoms, spin-polarised): 32 s (72 k-points, 9 steps) and 52 s (4×4×4 k-mesh, 20 steps) on 4 vCPUs (AMD EPYC).", "Our DFT code, PBEsol+U relaxation, 2 runs (8 atoms, spin-polarised): 11 s (100 k-points, 6 steps) and 11 s (7×7×7 k-mesh, 2 steps) on 16 vCPUs (AMD EPYC).", "Our DFT code, PBEsol+U single point with band energies, 2 runs (8 atoms, 7×7×7 k-mesh, spin-polarised): 11 s (bands at 28 k-points) and 15 s (bands at 262 k-points) on 16 vCPUs (AMD EPYC).", "Our DFT code, PBEsol+U DFPT permittivity and Born charges with their ground state (8 atoms, 5×5×5 k-mesh, 6×6×6 k-mesh for the field's response in a reduced basis, 8×8×8 k-mesh for the sum of the electric susceptibility, spin-polarised): 1.7 min on 16 vCPUs (AMD EPYC).", "phonopy, phonon spectrum and thermal properties from given force constants (8 atoms): 2 s on 4 vCPUs (AMD EPYC).", "phonopy, phonon density of states from given force constants (8 atoms): 1 s on 4 vCPUs (AMD EPYC).", "Together these used 5.5 vCPU-hours."]}}